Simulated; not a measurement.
{"title": "PH₃(g) → PH₂* + H*, at two neighbouring rebonded atoms at a step's foot (bare Si and bare Ge) on otherwise H-covered Si(001)-2×1 with rebonded SB steps", "sort": "dissociative adsorption", "process": "epitaxy on Si from the vapour, or its doping, pretreatment or contamination", "equation": "PH₃(g) → PH₂* + H*", "surface": "H-covered Si(001)-2×1 with rebonded SB steps: a strip of the top layer, three dimers long, that repeats every eight surface spacings. The steps cross its dimer rows, and the lower terrace's first atoms are bonded to their edges. Each dangling bond bears H, except at the reacting site. The site is two neighbouring rebonded atoms at a step's foot (Si and Ge), which are bare. What it costs to uncover a site isn't counted. In the equation, * marks a group on the surface.", "molecules": ["phosphine"], "series": [{"series": "dissociative adsorption, as the face changes (reaction: PH₃(g) → PH₂* + H*; crystal: Si; cover of the other sites: H; site's atoms: Si and Ge)", "what_changes": "the face", "here": "(001)-2×1 with rebonded SB steps, at two neighbouring rebonded atoms at a step's foot (bare Si and bare Ge)"}, {"series": "dissociative adsorption, as the site's atoms change (reaction: PH₃(g) → PH₂* + H*; crystal: Si; face: (001)-2×1 with rebonded SB steps; cover of the other sites: H; site: two neighbouring rebonded atoms at a step's foot)", "what_changes": "the site's atoms", "here": "at two neighbouring rebonded atoms at a step's foot (bare Si and bare Ge)"}, {"series": "dissociative adsorption, as the reaction changes (crystal: Si; face: (001)-2×1 with rebonded SB steps; cover of the other sites: H; at two neighbouring rebonded atoms at a step's foot (bare Si and bare Ge))", "what_changes": "the reaction", "here": "PH₃(g) → PH₂* + H*"}], "method": {"slab": "The slab has 7 atomic layers, and was built at the bulk's r²SCAN+rVV10 lattice constants. Its lowest two layers are held, as is the underside's ending of H. The top's reconstruction and cover were chosen, and weren't tested against others. For this record DFT relaxed all but the 128 held atoms of the slab's 294 (GeSi₂₀₃H₉₀), in a periodic cell of 15.37 by 30.75 Å at 90° (4.73 nm²) that is 25 Å high.", "dft": "Plane-wave PAW DFT in our DFT code, with a cutoff of 510 eV (around which the plane waves fade out), the single k-point (0.25, 0.25), Gaussian smearing of 0.02 eV and a dipole correction. Each gas is one molecule in a box, at the same cutoff. Structures were converged on r²SCAN+rVV10's own forces, to 0.03 eV/Å unless a doubt says otherwise, by our optimiser, in which a learned potential only chooses the next point. Each energy is then a single point with a search for lower electronic states, magnetic ones included. The values in HSE06-D3(BJ), rev-vdW-DF2 and RPBE are such single points on r²SCAN+rVV10's structures, and not those methods' own minima or saddles. RPBE has no dispersion term, so can put a state that dispersion binds, as it does a large adsorbed molecule, far too high.", "search": "Paths were searched with the potential PET-MAD (PET-MAD-S 1.6, learned from r²SCAN without spin), with D3(BJ) added. From 2 choices of reacting atoms it relaxed 96 poses with the bonds half made, tried to climb from 6 of them to saddles, and drove the bonds from 10 other starts, and found 14 paths, repeats included. The choices were of these sorts: PH₂ goes to the Si atom and H to the Ge atom; PH₂ goes to the Ge atom and H to the Si atom. 3 of the lowest paths were then tried in DFT. The record gives one that runs downhill from the gas if there is one, and otherwise the lowest, preferring those without side reactions. Each saddle has a negative curvature in DFT, and was followed down on both sides. A lower path, or another reaction altogether, may exist. Any barrier between the gas and the path's start wasn't searched for in DFT.", "zero_point_terms": "They are harmonic, from the vibrations of 11 atoms at and around the reacting bonds, with all the others held. Each is for r²SCAN+rVV10's own states, and needn't suit a method whose value is between others."}, "known_errors": ["This sort of step missed our check against measurements. Against 3 measured activation energies of hydrides' and HCl's sticking on Si(001) and Ge(001), with zero-point terms added and the lowest of our mechanisms for each, r²SCAN+rVV10 was off by 0.33 eV on average (98% of their mean size), and too low in each. On the same structures the error was 0.26 eV (77%) in HSE06-D3(BJ), 0.21 eV (62%) in rev-vdW-DF2, 0.19 eV (57%) in RPBE. An apparent activation energy of sticking is only a rough measure of the saddle's energy from the gas.", "In 94 random steps of this kind, a second search with two to four times the tries found a path more than 0.1 eV lower, or one with no barrier, in 6, where barriers averaged 1.0 eV. Six slower ones hadn't ended, and neither search can find a mechanism that wasn't among its routes.", "On our structures, mostly of non-metals, VASP's single points repeated 133 of r²SCAN+rVV10's barriers to 0.008 eV on average (1% of their mean size), and 159 reaction energies to 0.012 eV (1%). A finer k-mesh moved such values by under 0.01 eV on average (under 1%), and by 0.17 eV at most.", "Energies are electronic ones, extrapolated to no smearing, with no zero-point, thermal or entropy terms and no spin–orbit coupling. They hold for this slab and coverage, and the slab's size wasn't varied for this case."], "reacting_bonds": {"site_and_mechanism": "PH₂ goes to the Si atom and H to the Ge atom", "bonds_to_form": ["P295–Si23", "H296–Ge24"], "bonds_to_break": ["P295–H296"]}, "outcome": "One saddle was found on the path.", "values": [{"quantity": "barrier", "definition": "The energy of the saddle less that of the path's start.", "eV": {"r²SCAN+rVV10": 0.16, "HSE06-D3(BJ)": 0.21, "rev-vdW-DF2": 0.21, "RPBE": 0.22}, "agreement": "The slab's 3 methods with dispersion span 0.05 eV, or 31% of r²SCAN+rVV10's value.", "zero_point_term_to_add_eV": {"r²SCAN+rVV10": -0.11}}, {"quantity": "saddle's energy from the gas", "definition": "The energy of the saddle less that of the reactants apart. It's negative where the saddle lies below the gas's level.", "eV": {"r²SCAN+rVV10": -1.0, "HSE06-D3(BJ)": -1.1, "rev-vdW-DF2": -1.03, "RPBE": -0.6}, "agreement": "The slab's 3 methods with dispersion agree on the sign, and span 0.10 eV, or 10% of r²SCAN+rVV10's value. RPBE, without dispersion, has the same sign as r²SCAN+rVV10.", "zero_point_term_to_add_eV": {"r²SCAN+rVV10": -0.02}}, {"quantity": "reverse barrier", "definition": "The energy of the saddle less that of the path's end.", "eV": {"r²SCAN+rVV10": 1.27, "HSE06-D3(BJ)": 1.27, "rev-vdW-DF2": 1.14, "RPBE": 1.19}, "agreement": "The slab's 3 methods with dispersion span 0.13 eV, or 10% of r²SCAN+rVV10's value.", "zero_point_term_to_add_eV": {"r²SCAN+rVV10": -0.07}}, {"quantity": "adsorption energy", "definition": "The energy of the path's start less that of the reactants apart. It's negative where the gas binds. In that state Si23–P295 formed already, though none of the step's bonds has parted. Only places near the reacting sites were searched.", "eV": {"r²SCAN+rVV10": -1.16, "HSE06-D3(BJ)": -1.32, "rev-vdW-DF2": -1.24, "RPBE": -0.82}, "agreement": "The slab's 3 methods with dispersion agree on the sign, and span 0.16 eV, or 14% of r²SCAN+rVV10's value. RPBE, without dispersion, has the same sign as r²SCAN+rVV10.", "zero_point_term_to_add_eV": {"r²SCAN+rVV10": 0.09}}, {"quantity": "reaction energy", "definition": "The energy of the path's end less that of the reactants apart. It's negative where the step releases energy. The product is the minimum in which this path ends, and may not be the lowest.", "eV": {"r²SCAN+rVV10": -2.27, "HSE06-D3(BJ)": -2.38, "rev-vdW-DF2": -2.18, "RPBE": -1.79}, "agreement": "The slab's 3 methods with dispersion agree on the sign, and span 0.20 eV, or 9% of r²SCAN+rVV10's value. RPBE, without dispersion, has the same sign as r²SCAN+rVV10.", "zero_point_term_to_add_eV": {"r²SCAN+rVV10": 0.05}}], "rate_constants": {"about": "log₁₀ of rates in s⁻¹ over one saddle at one site, by harmonic transition-state theory. Each takes its method's energies, and r²SCAN+rVV10's quantum vibrations of the atoms that the zero-point terms cover, with those under 50 cm⁻¹ raised to that. The spread is that of the methods with dispersion. It isn't the whole error, since tunnelling, other paths, anharmonic motion and the other atoms' entropy are left out. None is given where a barrier is too low for the theory, or from a molecule that the method binds by under 3kT. They haven't been checked against measurements, and aren't rates of growth or etching.", "tables": [{"of": "From the path's start over the saddle. The molecule can desorb instead, so this doesn't rank gases by how readily they react.", "rates": [{"celsius": 400, "log10_per_second": {"r²SCAN+rVV10": 11.7, "HSE06-D3(BJ)": 11.3, "rev-vdW-DF2": 11.3, "RPBE": 11.2}, "spread_in_decades": 0.4}, {"celsius": 600, "log10_per_second": {"r²SCAN+rVV10": 11.8, "HSE06-D3(BJ)": 11.5, "rev-vdW-DF2": 11.5, "RPBE": 11.5}, "spread_in_decades": 0.3}, {"celsius": 800, "log10_per_second": {"r²SCAN+rVV10": 11.9, "HSE06-D3(BJ)": 11.7, "rev-vdW-DF2": 11.7, "RPBE": 11.6}, "spread_in_decades": 0.2}, {"celsius": 1000, "log10_per_second": {"r²SCAN+rVV10": 12.0, "HSE06-D3(BJ)": 11.8, "rev-vdW-DF2": 11.8, "RPBE": 11.7}, "spread_in_decades": 0.2}]}, {"of": "Backwards from the path's end over the saddle.", "rates": [{"celsius": 400, "log10_per_second": {"r²SCAN+rVV10": 3.6, "HSE06-D3(BJ)": 3.5, "rev-vdW-DF2": 4.5, "RPBE": 4.1}, "spread_in_decades": 1.0}, {"celsius": 600, "log10_per_second": {"r²SCAN+rVV10": 5.7, "HSE06-D3(BJ)": 5.7, "rev-vdW-DF2": 6.4, "RPBE": 6.1}, "spread_in_decades": 0.7}, {"celsius": 800, "log10_per_second": {"r²SCAN+rVV10": 7.0, "HSE06-D3(BJ)": 7.0, "rev-vdW-DF2": 7.6, "RPBE": 7.4}, "spread_in_decades": 0.6}, {"celsius": 1000, "log10_per_second": {"r²SCAN+rVV10": 7.9, "HSE06-D3(BJ)": 7.9, "rev-vdW-DF2": 8.4, "RPBE": 8.2}, "spread_in_decades": 0.5}]}]}, "notes": ["In the potential, 1 of the 14 paths that were found reached the product with no saddle."], "states": {"about": "All of these are r²SCAN+rVV10's, unless a key names another method. An atom's number is its place in the cell, and a bonded neighbour is any atom within about 1.3 times the sum of the covalent radii, which at a saddle can be a mere contact. Energies count from the surface before the step, with any arriving gas far away. An imaginary wavenumber is from DFT's curvature along a direction that the optimiser's model gave, so its size is a lower limit. Stiff vibrations are the harmonic ones above 1300 cm⁻¹, of the atoms around the reacting bonds alone. Bader's charges are left out where their basins were doubtful, and on a slab with covalent bonds between like atoms, where their signs can mislead. Löwdin's are on another scale, and are too positive by the electrons that their orbitals miss, as their mean shows. Atoms' moments are Hirshfeld's. A slab's gap and edges are those of the whole thin slab at its k-points, surface states and underside included, so they aren't the material's own. Those points omit Γ, so they can overstate even the slab's gap, and serve only to compare states. Where a molecule has no bound empty level, its LUMO is a state of its box. The dipole is the whole cell's, and is positive where its positive end is on top.", "in_order": [{"state": "the surface before the step", "is": "a minimum", "bonded_neighbours_Å": {"Si23": "Si55 2.37, Si54 2.38, Si27 2.51", "Ge24": "Si55 2.44, Si56 2.44, Si28 2.58"}, "loewdin_charges_e": {"Si23": 0.04, "Ge24": -0.03, "mean of all atoms": 0.04}, "moments_muB": {"cell": 0.0, "Si23": -0.58, "Ge24": 0.53}, "gap_eV": {"r²SCAN+rVV10": 1.03, "HSE06-D3(BJ)": 1.36}, "band_edges_from_the_vacuum_eV": {"r²SCAN+rVV10": {"highest_filled": -5.07, "lowest_empty": -4.04}, "HSE06-D3(BJ)": {"highest_filled": -5.24, "lowest_empty": -3.88}}, "dipole_e_Å": 0.46}, {"state": "the arriving gas", "is": "a molecule of PH₃", "lengths_Å": {"P295–H296": 1.42}, "stiff_vibrations_per_cm": [2395, 2403, 2405], "bonded_neighbours_Å": {"P295": "H296 1.42, H297 1.42, H298 1.42", "H296": "P295 1.42"}, "loewdin_charges_e": {"P295": 0.06, "H296": 0.04, "mean of all atoms": 0.05}, "homo_lumo_gap_eV": {"r²SCAN+rVV10": 6.77, "HSE06-D3(BJ)": 6.92}}, {"state": "the path's start", "is": "a minimum", "energy_eV": -1.16, "lengths_Å": {"P295–Si23": 2.29, "H296–Ge24": 3.3, "P295–H296": 1.41}, "stiff_vibrations_per_cm": [2438, 2456, 2463], "bonded_neighbours_Å": {"Si23": "P295 2.29, Si55 2.38, Si54 2.39, Si27 2.51", "Ge24": "Si55 2.50, Si56 2.51, Si28 2.68", "P295": "H296 1.41, H297 1.41, H298 1.41, Si23 2.29", "H296": "P295 1.41"}, "loewdin_charges_e": {"Si23": 0.1, "Ge24": -0.27, "P295": 0.48, "H296": 0.09, "mean of all atoms": 0.04}, "gap_eV": {"r²SCAN+rVV10": 1.12, "HSE06-D3(BJ)": 1.5}, "dipole_e_Å": 0.96}, {"state": "the saddle", "is": "a saddle", "energy_eV": -1.0, "lengths_Å": {"P295–Si23": 2.26, "H296–Ge24": 1.95, "P295–H296": 1.65}, "angles_deg": {"H296–P295–Si23": 100, "P295–H296–Ge24": 143}, "imaginary_wavenumber_per_cm": 681, "stiff_vibrations_per_cm": [2416, 2450], "bonded_neighbours_Å": {"Si23": "P295 2.26, Si54 2.39, Si55 2.40, Si27 2.51", "Ge24": "H296 1.95, Si55 2.48, Si56 2.49, Si28 2.63", "P295": "H297 1.41, H298 1.41, H296 1.65, Si23 2.26", "H296": "P295 1.65, Ge24 1.95"}, "loewdin_charges_e": {"Si23": 0.11, "Ge24": -0.19, "P295": 0.29, "H296": 0.04, "mean of all atoms": 0.04}, "gap_eV": {"r²SCAN+rVV10": 1.24, "HSE06-D3(BJ)": 1.62}, "dipole_e_Å": 0.79}, {"state": "the path's end", "is": "a minimum", "energy_eV": -2.27, "lengths_Å": {"P295–Si23": 2.27, "H296–Ge24": 1.54, "P295–H296": 3.67}, "stiff_vibrations_per_cm": [2062, 2358, 2368], "bonded_neighbours_Å": {"Si23": "P295 2.27, Si55 2.38, Si54 2.40, Si27 2.51", "Ge24": "H296 1.54, Si55 2.43, Si56 2.44, Si28 2.55", "P295": "H298 1.42, H297 1.42, Si23 2.27", "H296": "Ge24 1.54"}, "loewdin_charges_e": {"Si23": 0.16, "Ge24": 0.05, "P295": -0.01, "H296": -0.01, "mean of all atoms": 0.04}, "gap_eV": {"r²SCAN+rVV10": 1.42, "HSE06-D3(BJ)": 1.86}, "dipole_e_Å": 0.44}]}, "structures": {"about": "Positions in Å of the reacting groups and the atoms that hold them, with the vacuum along +z. The slab is periodic in its plane, so two bonded atoms may be printed a cell apart. The minima and saddles are r²SCAN+rVV10's.", "the path's start": "Si23 7.75 10.68 13.48; Ge24 11.52 10.47 14.18; Si27 7.76 13.19 13.53; Si28 11.47 13.09 13.63; Si54 5.72 9.86 12.53; Si55 9.76 9.84 12.52; Si56 13.38 9.88 12.60; P295 7.87 9.88 15.62; H296 9.01 10.31 16.33; H297 7.95 8.48 15.76; H298 6.82 10.20 16.50", "the saddle": "Si23 7.75 10.67 13.59; Ge24 11.48 10.53 14.03; Si27 7.76 13.17 13.54; Si28 11.45 13.12 13.61; Si54 5.74 9.85 12.57; Si55 9.69 9.86 12.45; Si56 13.41 9.86 12.61; P295 8.50 10.01 15.62; H296 10.12 10.19 15.40; H297 8.31 8.63 15.83; H298 7.87 10.57 16.75", "the path's end": "Si23 7.70 10.63 13.75; Ge24 11.51 10.62 13.78; Si27 7.75 13.13 13.57; Si28 11.47 13.16 13.58; Si54 5.76 9.88 12.55; Si55 9.58 9.84 12.52; Si56 13.48 9.87 12.55; P295 7.90 9.96 15.91; H296 11.50 10.11 15.22; H297 7.68 8.59 15.63; H298 6.54 10.20 16.25"}, "run_times": ["relaxations with the learned potential PET-MAD and D3(BJ) (294 atoms): 78 s on 8 vCPUs (Intel Xeon).", "r²SCAN+rVV10 relaxation in our DFT code, with the learned potential PET-MAD choosing the steps, 8 runs (294 to 298 atoms): 326 to 1,632 s each on 16 vCPUs (AMD EPYC, Intel Xeon).", "a run of our DFT code that needed more memory, 14 runs (294 to 298 atoms): 164 to 602 s each on 16 vCPUs (AMD EPYC).", "r²SCAN+rVV10 single point in our DFT code, with a search for lower electronic states, 11 runs (294 to 298 atoms): 292 to 1,033 s each on 32 vCPUs (AMD EPYC, Intel Xeon).", "search for the step's paths with the learned potential PET-MAD and D3(BJ) (298 atoms): 5,923 s on 16 vCPUs (AMD EPYC).", "r²SCAN+rVV10 relaxation of a molecule in our DFT code, with the learned potential PET-MAD choosing the steps, 2 runs (4 atoms): 12 to 22 s each on 8 vCPUs (AMD EPYC).", "r²SCAN+rVV10 single point of a molecule in our DFT code, with a search for lower electronic states (4 atoms): 16 s on 8 vCPUs (AMD EPYC).", "r²SCAN+rVV10 search for saddles and their ends in our DFT code, with the learned potential PET-MAD choosing the steps (298 atoms): 12,296 s on 32 vCPUs (AMD EPYC).", "rev-vdW-DF2 single point of a molecule in our DFT code, with a search for lower electronic states (4 atoms): 9 s on 8 vCPUs (AMD EPYC).", "RPBE single point of a molecule in our DFT code, with a search for lower electronic states (4 atoms): 6 s on 8 vCPUs (AMD EPYC).", "HSE06-D3(BJ) single point of a molecule in our DFT code, with a search for lower electronic states (4 atoms): 10 s on 8 vCPUs (AMD EPYC).", "rev-vdW-DF2 single point in our DFT code, with a search for lower electronic states (294 atoms): 429 s on 32 vCPUs (Intel Xeon).", "RPBE single point in our DFT code, with a search for lower electronic states (294 atoms): 931 s on 16 vCPUs (AMD EPYC).", "HSE06-D3(BJ) single point in our DFT code, with a search for lower electronic states (294 atoms): 44 s on one H200.", "rev-vdW-DF2 single points on 3 structures in our DFT code, with a search for lower electronic states (298 atoms): 631 s on 32 vCPUs (Intel Xeon).", "RPBE single points on 3 structures in our DFT code, with a search for lower electronic states (298 atoms): 933 s on 16 vCPUs (AMD EPYC).", "HSE06-D3(BJ) single points on 3 structures in our DFT code, with a search for lower electronic states (298 atoms): 157 s on one H200.", "r²SCAN+rVV10 force constants by finite differences in our DFT code, 4 runs (294 to 298 atoms): 2,630 to 7,371 s each on 16 vCPUs (AMD EPYC).", "r²SCAN+rVV10 force constants by finite differences in our DFT code (4 atoms): 36 s on 8 vCPUs (AMD EPYC)."]}